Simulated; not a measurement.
{"formula": "BeP2", "space_group": "C2/c", "property": "point defect", "of": {"defect": "O on P's site", "site": ["P", "8f", 0.1659, 0.064, 0.9158]}, "method": {"name": "r²SCAN supercell at one k-point, searched from several starting structures in PBEsol, corrected for its size, and set against HSE06's band edges", "program": "VASP 6.6.1, with our DFT code for the band edges and the permittivity, and pydefect 0.10.1 for the correction", "known_error": "Twenty donors' levels were 0.15 eV from measured ones on average, but the seven deeper than 0.1 eV were 0.4 off and the worst 1.4; formation energies were 0.5 eV off for Schottky and Frenkel pairs, nearly all in halides, and a like calculation of neutral oxygen vacancies was 0.8 eV off."}, "notes": ["Charges from +1 to −1 were calculated, in a supercell of 72 atoms whose images lie 10.0 Å apart. There, at one mean-value k-point, away from Γ, VASP relaxed eleven defect structures with PBEsol, and then, with r²SCAN, the best at each charge that the defect held. A relaxation stops, often at its first step in the second functional, once it is predicted to gain under 4 meV more in the first or 8 meV in the second, and that gain is counted. One that runs out of steps may have up to 50 meV left. The size correction (after Kumagai and Oba) uses a static permittivity of 9.2 to 9.4 by axis. Of three sites it is on the one that is lowest at a charge of +1, by 0.94 and 1.08 eV in PBEsol. Its other charges were started only there, and on another site its levels may differ. Of the five sites that P has, only three were calculated.", "O₂ is taken as no richer than at 1000 K and 1 bar, and all else is at 0 K."], "caution": "Some of these results are doubtful; see the notes after them.", "structure": {"cell": {"a": 10.041, "b": 10.04, "c": 7.923, "beta": 108.42}, "sites": [["Be", "8f", 0.0835, 0.1864, 0.0765], ["Be", "8f", 0.1703, 0.4394, 0.4269], ["P", "4e", 0, 0.067, 0.25], ["P", "4e", 0, 0.5578, 0.25], ["P", "8f", 0.0807, 0.312, 0.5796], ["P", "8f", 0.1659, 0.064, 0.9158], ["P", "8f", 0.2462, 0.3122, 0.2531]], "relaxed_in": "r²SCAN", "starting_structure": "a calculated one from the Materials Project"}, "values": {"host_band_gap_eV": 1.55, "stable_charges": [0, -1], "further_charges_may_be_stable": true, "transition_levels": [{"charges": "0/-1", "above_valence_band_eV": null, "below_conduction_band_eV": null}], "formation_energy_with_fermi_level_at_valence_band_top_eV": {"+1": 4.17, "0": null, "-1": 4.41}, "formation_energy_with_fermi_level_in_mid_gap_eV": null, "growth_for_these_energies": {"favours_the_defect": "most", "chemical_potentials_from_elements_at_0_K_eV": {"O": -4.75, "P": 0.0}, "in_equilibrium_with": ["elemental P", "solid BeO from the Materials Project"]}, "unpaired_electrons": {"0": 1, "-1": 0}}, "ground_state": {"method": "r²SCAN", "program": "our DFT code", "energy_above_hull_meV_per_atom": 0, "magnetic_order": "none"}, "notes_on_the_results": {"notes": ["Aligned by the mean electrostatic potential, HSE06's valence-band top lies 0.36 eV below r²SCAN's, and its conduction-band bottom 0.12 eV above r²SCAN's, whose gap is 1.07 eV with the supercell's settings. Unless it is said below, a deep level stays put while those edges move, so its depth changes by that edge's shift.", "It isn't clear whether one of its orbitals shifts with a band edge from r²SCAN to HSE06, which leaves its acceptor level (between 0.61 and 0.97 eV above the valence-band top) unsettled.", "At a charge of 0, with one unpaired electron and 56% of the atoms' spin on one P, it has 2 Be at 1.68 Å and 1 P at 1.74 Å, where P had 2 Be at 2.12 Å and 2 P at 2.20 Å, and lies 0.5 Å off the site. At a charge of −1, it has 2 Be at 1.67 Å and 1 P at 1.73 Å, where P had 2 Be at 2.12 Å and 2 P at 2.20 Å, and lies 0.6 Å off the site.", "At a charge of −1 the defect can capture a hole from the valence-band top, which frees 0.97 eV. Its luminescence isn't settled, since its level (0/−1) turns on whether one of its orbitals moves with a band edge, which is in doubt, so these numbers are only for information. The atoms then move, by 1.2 amu^½ Å in mass-weighted distance, and give 0.15 eV to phonons, so the emission peaks at 0.82 eV. By the forces that set off that motion, the phonons' mean energy is 48 meV, and so the Huang–Rhys factor is 3.1. That makes the band 0.20 eV wide at half its height in the cold, and 0.23 eV at 300 K. The two states' parabolas cross 1.1 eV up, which is the classical barrier to capture without light. Any error in HSE06's gap passes into these energies.", "These numbers aren't settled, and are only for information. With the Fermi level at the valence-band top, the formation energy came out at 3.44 eV at a charge of 0. Counted from the valence-band top, the runs put the level (0/−1) at 0.97 eV. In mid-gap the formation energy came out at 3.44 eV.", "At a charge of +1, where it isn't stable, the last carriers may be the band's own, which only so small a cell holds near the defect. Only the nearest neighbours are listed, so longer bonds may be left out.", "The remaining notes are on the crystal's structure and ground state.", "At its size, the gap in r²SCAN is typically 20 to 40% too narrow, by our tests, and can be under half the real one."]}, "run_times": {"this_property": ["Our DFT code, r²SCAN single point (24 atoms, 32 k-points): 19 s on 4 vCPUs (Intel Xeon).", "Our DFT code, HSE06 single point with band energies (24 atoms, 45 k-points, bands at 4 k-points): 2.4 min on 16 vCPUs (AMD EPYC).", "Our DFT code, r²SCAN single point with band energies (24 atoms, 48 k-points, bands at 4 k-points): 22 s on 4 vCPUs (Intel Xeon).", "Our DFT code, r²SCAN DFPT Γ-point phonons, permittivity and Born charges with their ground state (24 atoms, 60 k-points, further k-points of its own for the field's response): 52 s on 16 vCPUs (AMD EPYC).", "pydefect, finite-size charge corrections, 11 runs: 2 to 3 s each on 4 vCPUs (AMD EPYC), summing to 26 s.", "Its runs, timed or not, include those on the perfect crystal, and any on an element, but not those behind its hull of competing phases."]}}